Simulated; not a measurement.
{"formula": "CrSbSe3", "space_group": "P2_1/m", "property": "electronic permittivity and Born charges", "method": {"name": "HSE06 perturbation theory, with the ions held, on the structure from r²SCAN+rVV10, in its magnetic order", "program": "dft", "known_error": "In our tests of HSE06 on 15 magnetic insulators, beside four in which it gave no value or didn't finish, the electronic permittivity was typically 6% from the measured one, and no crystal's mean error was much over 10%, except in two compounds of Eu, whose values were 20 and 51% too high, but no tested crystal was made of layers or chains."}, "notes": ["The indices and the reflectance, at normal incidence, hold well below the gap and above the vibrations, and the polarisability is by Clausius and Mossotti's relation. A single permittivity is a mean over directions, and the single index and the reflectance follow from the mean electronic permittivity. The principal indices are listed lowest first, and the birefringence is their spread.", "Tensors have x along a and y in the plane of a and b, and a Born tensor is that of the atom at its site's listed position, with a row for each direction of the field. An element's sites are numbered in the structure's order.", "The structure's stability wasn't tested in HSE06.", "The values leave out spin–orbit coupling.", "The remaining notes are on the crystal's structure and ground state.", "r²SCAN+rVV10 can choose the wrong magnetic order, or give one to a crystal that really has none."], "caution": "Some of these results are doubtful; see the notes after them.", "structure": {"cell": {"a": 6.75, "b": 3.789, "c": 9.477, "beta": 90.03}, "sites": [["Cr", "2e", 0.0733, 0.25, 0.3312], ["Sb", "2e", 0.4179, 0.25, 0.6987], ["Se", "2e", 0.0713, 0.25, 0.8242], ["Se", "2e", 0.3858, 0.25, 0.1601], ["Se", "2e", 0.7942, 0.25, 0.5121]], "relaxed_in": "r²SCAN+rVV10", "starting_structure": "a calculated one from the Alexandria database"}, "values": {"electronic_permittivity": 12.7, "refractive_index": 3.56, "principal_refractive_indices": [2.765, 3.86, 3.946], "birefringence": 1.18, "reflectance_below_the_gap": 0.316, "electronic_polarisability_Å3_per_formula_unit": 23.0, "electronic_permittivity_tensor": [[15.6, 0, 0.27], [0, 14.9, 0], [0.27, 0, 7.66]], "born_charges_e": [{"site": "Cr", "mean": 2.27, "tensor": [[2.39, 0, -0.15], [0, 3.33, 0], [-0.14, 0, 1.08]]}, {"site": "Sb", "mean": 3.42, "tensor": [[4.21, 0, 0.49], [0, 4.7, 0], [0.26, 0, 1.34]]}, {"site": "Se1", "mean": -1.71, "tensor": [[-2.62, 0, 0.08], [0, -1.87, 0], [-0.11, 0, -0.62]]}, {"site": "Se2", "mean": -2.04, "tensor": [[-2.29, 0, -0.26], [0, -3.33, 0], [0.07, 0, -0.49]]}, {"site": "Se3", "mean": -1.94, "tensor": [[-1.69, 0, -0.16], [0, -2.83, 0], [-0.08, 0, -1.3]]}]}, "ground_state": {"method": "r²SCAN+rVV10", "program": "dft", "energy_above_hull_meV_per_atom": 46, "magnetic_order": "ferromagnetic", "kind_of_order_is_decided_in_this_method": false}, "notes_on_the_results": {"notes": ["Those differ slightly, which adds to the error of any difference between the runs, and can by itself fail a check.", "The field's first k-mesh was too coarse, so HSE06's response is from a finer one.", "Light that passes straight through the layers has indices of 3.860 and 3.943, which differ by 0.084.", "Where the gap without exact exchange is narrow or closed, as it is here, HSE06's electronic permittivity can be far off.", "The remaining notes are on the crystal's structure and ground state.", "The crystal lies 46 meV per atom above another structure of this formula, one from the Materials Project in space group Pnma.", "The magnetic order is undecided, since the lowest states are too close to rank with confidence.", "The gap depends on the order: in r²SCAN+rVV10 and on the same k-points, another state, with opposed spins and no net moment, has a gap that is 0.22 eV wider.", "Calculated moments can open a gap as narrow as this crystal's in one that is really a metal, as r²SCAN's do in TaSe₂, though a real gap may also be wider."]}, "run_times": {"this_property": ["HSE06 single point (10 atoms, 36 k-points, spin-polarised): 47 s on 16 vCPUs (Intel Xeon).", "HSE06 DFPT permittivity and Born charges with their ground state (10 atoms, 36 k-points, spin-polarised): 38 min on 32 vCPUs (Intel Xeon).", "PBEsol+U single point, 12 runs (10 atoms, spin-polarised): from 11 s to 20 s (both of those: 36 k-points) on 4 vCPUs (Intel Xeon), summing to 3.1 min.", "PBEsol+U single point (10 atoms, 396 k-points, spin-polarised): 14 s on 16 vCPUs (Intel Xeon).", "PBEsol+U search for the lowest filling of the orbitals, 2 runs (10 atoms, 18 k-points, spin-polarised, light settings): 11 to 16 s each on 4 vCPUs (Intel Xeon).", "PBEsol+U single point with band energies, 5 runs (10 atoms, 396 k-points, spin-polarised): from 16 s (bands at 10 k-points) to 33 s (bands at 15 k-points) on 16 vCPUs, summing to 2.0 min.", "HSE06 DFPT permittivity and Born charges with their ground state (10 atoms, 150 k-points, further k-points of its own for the field's response, spin-polarised): 89 min on 32 vCPUs (Intel Xeon).", "Together these used 69 vCPU-hours."]}}